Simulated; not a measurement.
{"formula": "CsNpBr6", "space_group": "C2/c", "property": "relaxed structure and formation energy", "method": {"name": "r²SCAN+rVV10", "program": "dft", "known_error": "On compounds of Pa to Cm in our tests, with or without rVV10, it missed over 50 measured formation enthalpies by 0.07 to 0.08 eV per atom and 147 volumes by 2.2% on average."}, "notes": ["A learned potential took the relaxation's first steps, and DFT finished it. No distortion of lower symmetry was looked for, except any that an order of spins or orbitals brings, so the crystal may be unstable against one.", "The values with spin–orbit coupling rest on a further run, with no atom moved and the spins started along c. All the others leave it out. With Pa to Cm we haven't tested the coupling's effect on the formation energy against measurement, and it can differ much between functionals and between programs.", "The hull is built from a list of measured and predicted phases of these elements, in the same method. Most of those were relaxed by a learned potential and then loosely by DFT, which in a few left the potential's cell as it was.", "In our tests the cohesive energies of Th to Cm missed by up to 1 eV per atom.", "A label such as Br1 counts that element's sites, in the structure's order.", "The formation energy is relative to bcc Cs, α-Np and solid Br₂.", "A partly filled 5f shell has several states in r²SCAN, and a calculation can end in one that is up to 0.1 eV per atom above the lowest, with another gap and another ranking of the magnetic orders. An order of the 5f electrons can distort a crystal far more here than it really does: in our tests it strained a cubic one by 3.5%.", "The moments on neptunium are the spins alone, without the orbital moment, which opposes the spin and is usually as large or larger. The real moments on neptunium, and their order, may be quite different, or they may vanish.", "Neptunium has no stable isotope, so this crystal is radioactive.", "r²SCAN+rVV10 can choose the wrong magnetic order, or give one to a crystal that really has none."], "caution": "Some of these results are doubtful; see the notes after them.", "values": {"formation_energy_eV_per_atom": -1.565, "energy_above_hull_meV_per_atom": 26, "cohesive_energy_eV_per_atom": 3.39, "band_gap_eV": 0.72, "gap_is_direct": false, "least_direct_gap_eV": 0.81, "density_g_per_cm3": 4.96, "volume_Å3_per_atom": 35.54, "magnetic_order": "ferromagnetic", "kind_of_order_is_decided_in_this_method": false, "net_moment_μB_per_formula_unit": 2.0, "formation_energy_with_spin_orbit_eV_per_atom": -1.578, "band_gap_with_spin_orbit_eV": 0.71, "dimensions_of_bonding": 3, "is_polar": false, "nearest_neighbours_Å": {"Np–Br": 2.68, "Cs–Br": 3.74}, "neighbours": {"Cs": "12 Br at 3.74 to 4.07 Å", "Np": "6 Br (4 at 2.68 and 2 at 2.69 Å) [NpBr₆ octahedron]", "Br1": "1 Np at 2.68 Å and 2 Cs at 3.74 and 4.07 Å", "Br2": "1 Np at 2.68 Å and 2 Cs at 3.83 and 4.04 Å", "Br3": "1 Np at 2.69 Å and 2 Cs at 3.74 and 3.81 Å"}, "lowest_mixture_of_other_formulas": [{"formula": "Cs2NpBr6", "space_group": "Fm-3m", "share_of_atoms": 0.562, "formation_energy_eV_per_atom": -1.94, "structure_is_from": "the Materials Project"}, {"formula": "NpBr4", "space_group": "I4_1/a", "share_of_atoms": 0.312, "formation_energy_eV_per_atom": -1.599, "structure_is_by_analogy": true}, {"formula": "Br2", "share_of_atoms": 0.125}], "energy_above_that_mixture_meV_per_atom": 26}, "structure": {"cell": {"a": 6.819, "b": 12.912, "c": 13.29, "beta": 103.63}, "sites": [["Cs", "4e", 0, 0.3094, 0.25], ["Np", "4a", 0, 0, 0], ["Br", "8f", 0.0946, 0.1618, 0.8943], ["Br", "8f", 0.1918, 0.388, 0.5341], ["Br", "8f", 0.2397, 0.0693, 0.1774]], "relaxed_in": "r²SCAN+rVV10", "before_relaxation": {"source": "a calculated one from the Alexandria database", "space_group": "P-31c", "cell": {"a": 7.654, "c": 14.084}, "sites": [["Cs", "2c", "1/3", "2/3", 0.25], ["Np", "2b", 0, 0, 0], ["Br", "12i", 0.0846, 0.3208, 0.61]]}}, "notes_on_the_results": {"notes": ["Another state ties with parallel spins, which are shown by convention.", "The crystal's relaxation moved far from the starting structure.", "The crystal's relaxation began in space group P-31c with 16 atoms in the primitive cell, and didn't keep that symmetry.", "Another structure of this formula, one from OQMD in space group R-3m, lies 20 meV per atom above the crystal.", "The magnetic order is undecided, since the lowest states are too close to rank with confidence.", "The starting structure's symmetry leaves electrons in a partly filled degenerate level, so strains that split it were tried too, and led to this state.", "Spin–orbit coupling, which the search of orders leaves out, splits an f shell's levels by itself, so the real crystal may gain nothing by distorting.", "The band gap is indirect, from Γ to the zone-boundary point k = (0, 1, 0). Both edges of the gap belong to the majority spin. The least direct gap within one spin lies at the zone-boundary point k = (0, 1, 0). r²SCAN puts the filled 5f levels of neptunium too high and the empty ones too low, so the real gap may be much wider than r²SCAN's, as it was by 1.5 to 2 eV in our tests of three dioxides. Here k is in the reciprocal axes of the conventional cell."]}, "run_times": {"relaxation_and_ground_state": ["The learned potential PET-OMat, first guess at the structure, which DFT may not use (16 atoms): 6 s on 4 vCPUs (Intel Xeon).", "r²SCAN+rVV10 single point, 2 runs (16 atoms): 44 s (48 k-points, light settings) and 5.0 min (18 k-points, spin-polarised) on 4 vCPUs (Intel Xeon).", "r²SCAN+rVV10 single point, 20 runs (spin-polarised): from 31 s (16 atoms, 40 k-points, light settings) to 2.8 min (32 atoms, 36 k-points) on 16 vCPUs, summing to 31 min.", "r²SCAN+rVV10 relaxation, 7 runs (spin-polarised): from 3.3 min (16 atoms, 75 k-points, 2 steps) to 8.9 min (16 atoms, 32 k-points, 23 steps) on 16 vCPUs, summing to 44 min.", "r²SCAN+rVV10 relaxation (16 atoms, 196 k-points, spin-polarised, 6 steps): 6.5 min on 32 vCPUs (Intel Xeon).", "r²SCAN+rVV10 relaxation, with its SCF unconverged (16 atoms, 196 k-points, spin-polarised): 3.8 min on 16 vCPUs (Intel Xeon).", "r²SCAN+rVV10 relaxation, unconverged (32 atoms, 16 k-points, spin-polarised, 30 steps): 60 min on 16 vCPUs (Intel Xeon).", "r²SCAN+rVV10 single point with band energies, 4 runs (16 atoms, spin-polarised): from 1.8 min (75 k-points, bands at 21 k-points) to 6.0 min (75 k-points, bands at 109 k-points) on 16 vCPUs (Intel Xeon), summing to 12 min.", "r²SCAN+rVV10+SOC single point with band energies (16 atoms, 24 k-points, bands at 15 k-points): 8.2 min on 16 vCPUs (Intel Xeon).", "Together these used 46 vCPU-hours."]}}